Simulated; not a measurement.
{"formula": "Hf6RhSb2", "space_group": "P-62m", "property": "phonon-limited electrical resistivity", "method": {"name": "Harmonic phonons and their coupling to the electrons by linear response in PBEsol, with spin–orbit coupling, and then the Boltzmann equation, whose result our own script scales to the converged plasma energy", "program": "dft", "known_error": "In our tests on 16 heavy metals it gave 0.6 to 1.3 times the measured resistivities, and typically 0.85 times."}, "notes": ["The mesh of phonons stands for a supercell 14 Å wide. The electrons' smearing of 0.4 eV, with which the phonons were calculated, can hide a weak charge-density wave. For the sums over the Fermi surface, the phonons and their coupling were interpolated onto a much denser mesh.", "The resistivity that is given without an axis is the inverse of the conductivity's mean over directions, the mean free path is a mean too, and the plasma energy a root mean square.", "In our tests on 19 superconductors, which were without spin–orbit coupling, λ in PBEsol missed the value inferred from experiment by a factor of 1.4 on average.", "It's in PBEsol since we don't run r²SCAN's linear response with spin–orbit coupling."], "caution": "Some of these results are doubtful; see the notes after them.", "values": {"resistivity_300K_microohm_cm": 45, "resistivity_by_axis_300K_microohm_cm": {"a": 130, "c": 20}, "resistivity_rise_300K_percent_per_K": 0.35, "resistivity_77K_microohm_cm": 8.8, "resistivity_of_8nm_wire_along_best_of_three_axes_300K_microohm_cm": 23, "current_weighted_mean_free_path_300K_nm": 4.0, "drude_lifetime_300K_fs": 9.5, "electronic_thermal_conductivity_by_wiedemann_franz_300K_W_per_m_K": 16, "plasma_energy_eV": 3.4, "plasma_energy_by_axis_eV": {"a": 1.8, "c": 5.2}, "root_mean_square_fermi_speed_1e6_m_per_s": 0.4, "states_of_both_spins_at_fermi_level_per_eV_per_atom": 0.55, "electron_phonon_coupling_lambda": 0.37, "transport_electron_phonon_coupling": 0.44, "phonon_energy_below_which_half_of_the_transport_coupling_lies_meV": 11, "phonon_energy_below_which_half_of_the_resistivity_at_77K_lies_meV": 10}, "structure": {"cell": {"a": 7.782, "c": 3.599}, "sites": [["Hf", "3f", 0.4018, 0, 0], ["Hf", "3g", 0.7516, 0, 0.5], ["Rh", "1a", 0, 0, 0], ["Sb", "2d", "1/3", "2/3", 0.5]], "relaxed_in": "r²SCAN", "starting_structure": "a calculated one from the Open Quantum Materials Database"}, "ground_state": {"method": "r²SCAN", "program": "dft", "energy_above_hull_meV_per_atom": 0, "magnetic_order": "none"}, "notes_on_the_results": {"notes": ["The values aren't for the structure given, but for the one to which it relaxes again in PBEsol without spin–orbit coupling, where its volume is 2.3% smaller.", "In μΩ cm, the resistivity is 1207 times the transport coupling, λ_tr, over the square of the plasma energy in eV, times 0.98 for how fully 300 K excites the phonons, and times 0.99 for the rest: the current favours the states that scatter least, and the bands change within kT of the Fermi level. The rise with temperature and the value at 77 K are by Ziman's formula, which at 77 K lay 10 to 80% above the full Boltzmann equation in our tests.", "The wire is a square one along c, the best of three directions at right angles, whose walls scatter every electron diffusely. Wires in other directions may differ: in our two tests on cubic metals, they gave up to 7% more in NiAl, and about twice as much in ReO₃.", "The mean free path isn't scaled to the converged plasma energy, and its convergence with the mesh for the Fermi surface wasn't checked. With an eighth of the points on the mesh for the Fermi surface, the resistivity comes out within 1%, and the wire's differs by 1%. The full mesh's density of states is within 3% of the converged one. The phonons' own mesh wasn't refined."]}, "run_times": {"this_property": ["PBEsol single point, 2 runs (9 atoms): 15 s (63 k-points) and 48 s (686 k-points) on 4 vCPUs (Intel Xeon).", "PBEsol relaxation (9 atoms, 275 k-points, 6 steps): 53 s on 4 vCPUs (Intel Xeon).", "PBEsol+SOC DFPT electron–phonon coupling with its ground state, Boltzmann resistivity and Eliashberg equations (9 atoms, 128 k-points, 16-point q-mesh, 3,456-point fine k- and q-mesh): 56 min on 60 vCPUs (Intel Xeon).", "Together these used 56 vCPU-hours."]}}